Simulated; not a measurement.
{"formula": "BaAg3In4", "space_group": "P4/mmm", "property": "optical response and colour of a metal", "method": {"name": "r²SCAN", "program": "dft", "known_error": "In our tests on 21 metals, its reflectance near 633 nm missed the measured one by 4 percentage points in the median, but by 19 to 28 in copper, TiN and AuAl₂, and in an earlier test by 38 in VN."}, "notes": ["The spectrum is that of independent particles, without local fields or spin–orbit coupling. The free electrons' damping isn't calculated, but taken as 0.1 eV. The transitions between bands are smeared by 0.1 eV, and their lifetimes, which would smooth peaks and dips, are left out.", "A reflectance is a flat surface's at normal incidence, and the colour is that of its mirror reflection in daylight. They and ε are means over polarisations. The film is free-standing and has that mean ε, and the sunlight is AM1.5G. The sphere is far smaller than the wavelength, and a value for a range is a mean over photon energy.", "r²SCAN puts the filled d bands of Ag too high, so any transitions from them begin too low, in a true metal by some tenths of an eV.", "The lowest plasmon is taken as the first energy at which ε₁ rises through zero with an ε₂ under 2, or under 5 if that zero is sharp. The strongest peak of energy loss can lie far higher. Over 8 eV ε₁ often grazes zero, so the plasmon can be many eV wide, and another zero could have counted. Its energy hasn't been tested against measurement."], "structure": {"cell": {"a": 4.721, "c": 9.255}, "sites": [["Ba", "1a", 0, 0, 0], ["Ag", "1b", 0, 0, 0.5], ["Ag", "2h", 0.5, 0.5, 0.1496], ["In", "4i", 0, 0.5, 0.3263]], "relaxed_in": "r²SCAN", "starting_structure": "a calculated one from the Alexandria database"}, "values": {"unscreened_plasma_energy_of_free_electrons_eV": 5.72, "least_unscreened_plasma_energy_over_polarisations_eV": 3.89, "polarisation_of_plasmon_and_onset": "across c", "lowest_plasmon_eV": 9.75, "interband_onset_eV": null, "reflectance_percent": {"450 nm": 67, "550 nm": 66, "633 nm": 73, "650 nm": 76}, "permittivity_at_633_nm": {"ε1": -16, "ε2": 10}, "interband_ε2": {"0.5 eV": 48, "0.75 eV": 41, "1 eV": 43, "1.25 eV": 40, "1.5 eV": 32, "2 eV": 9.4, "3 eV": 8.9, "5 eV": 3.2}, "plasmonic_quality_−ε1/ε2_at_633_nm": 1.5, "colour_CIELAB": {"L*": 86, "a*": 1, "b*": 0, "C*": 1}, "sunlight_absorbed_by_an_opaque_piece_percent": 27, "daylight_through_a_10_nm_film_percent": 34, "width_of_hyperbolic_range_eV": 0.0, "absorption_of_a_small_sphere_in_water_um2_per_um3": {"400 to 700 nm": 18, "700 to 1350 nm": 3.1}, "mean_interband_ε2_from_800_to_2500_nm": 40}, "ground_state": {"method": "r²SCAN", "program": "dft", "energy_above_hull_meV_per_atom": 62, "magnetic_order": "none"}, "notes_on_the_results": {"notes": ["The free electrons' plasma energy is 5.72 eV (6.4 across c and 3.9 along c). The plasmon is given for light polarised across c, where the crystal conducts best. With the transitions between bands, the lowest plasmon lies at 9.75 eV, where that polarisation's ε₁ rises through zero and ε₂, with the free electrons' part, is 0.96.", "Up to 8 eV, the mean ε₂ of the transitions between bands has a local peak of 11 at 2.4 eV. For light polarised across c, the ε₂ of the transitions between bands is already over 1 at 0.3 eV, the lowest energy that is looked at, so no onset is given. A clear window, in which it stays under 1 just above the plasmon, is looked for only where the plasmon lies under 5 eV.", "At 633 nm, by axis, ε is −22 + 12i across c and −4.4 + 7.3i along c. Depending on the polarisation, it reflects 83% across c and 54% along c, a contrast of 29 points.", "Between 0.5 and 5 eV, a small sphere of it in water absorbs with its most prominent peak at 2.02 eV, where its cross-section for each volume is 14 μm² per μm³ and ε is −2.2 + 7.1i for the polarisation that absorbs most. By 5 eV that cross-section has risen further, to 149. The sphere's plasmon needs ε₁ near −3.5 and a small ε₂.", "From 2.08 eV to 2.50 eV, ε₁ is negative for one polarisation and positive for another, and that is the widest of several such stretches. But to count as hyperbolic it has to be larger in size than ε₂ in both, and no such range is 0.05 eV wide. Within that stretch it comes nearest at 2.20 eV, where ε is −16 + 8.9i across c and 5.6 + 10i along c."]}, "run_times": {"this_property": ["r²SCAN single point with independent-particle optics (8 atoms, 294 k-points, 147-point k-mesh for the optics, 125 bands, k·p interpolation between the k-points): 68 s on 4 vCPUs (AMD EPYC)."]}}